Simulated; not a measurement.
{"formula": "Ba2Mo3O10", "space_group": "C2/m", "property": "electric field gradients and quadrupole couplings", "method": {"name": "r²SCAN+U (U = 2.7 eV on Mo)", "program": "dft", "known_error": "In our tests on 74 crystals, none a known magnet or with a U, 83 quadrupole couplings lay typically 10% from the measured ones, but small ones can be far off, and in four salts with nearly degenerate d orbitals Fe's Mössbauer splittings were mostly 1.6 to 3 times too large."}, "notes": ["The gradients are for atoms at rest. Vzz is the tensor's principal value of largest size. A coupling is the size of eQVzz/h, for the isotope's tabulated quadrupole moment Q (Stone, IAEA, INDC(NDS)-0833, 2021). A site's number counts its element's sites in the structure's order.", "The remaining notes are on the crystal's structure and ground state.", "The gap in r²SCAN+U may be too narrow, but a U on Mo or W can also open a gap in a crystal that is really a metal.", "r²SCAN+U can choose the wrong magnetic order, or give one to a crystal that really has none.", "A U can give moments to a compound with one d electron that really has none, as it does the metal SrVO₃, and VO₂, whose ions really pair."], "caution": "Some of these results are doubtful; see the notes after them.", "values": {"sites": {"Ba1": {"Vzz_1e21_V_per_m2": 4.24, "asymmetry": 0.06, "isotope": "137Ba", "quadrupole_coupling_size_MHz": 24.2, "highest_NQR_line_MHz": 12.1}, "Ba2": {"Vzz_1e21_V_per_m2": 2.63, "asymmetry": 0.19, "isotope": "137Ba", "quadrupole_coupling_size_MHz": 15.0, "highest_NQR_line_MHz": 7.55}, "Mo1": {"Vzz_1e21_V_per_m2": -11.3, "asymmetry": 0.42, "isotope": "95Mo", "quadrupole_coupling_size_MHz": 5.99, "highest_NQR_line_MHz": 1.74}, "Mo2": {"Vzz_1e21_V_per_m2": -13.9, "asymmetry": 0.17, "isotope": "95Mo", "quadrupole_coupling_size_MHz": 7.39, "highest_NQR_line_MHz": 2.2}, "Mo3": {"Vzz_1e21_V_per_m2": 12.2, "asymmetry": 0.37, "isotope": "95Mo", "quadrupole_coupling_size_MHz": 6.49, "highest_NQR_line_MHz": 1.9}, "O1": {"Vzz_1e21_V_per_m2": 5.92, "asymmetry": 0.31, "Vzz_axis": "towards a neighbouring Mo", "isotope": "17O", "quadrupole_coupling_size_MHz": 3.66, "highest_NQR_line_MHz": 1.08}, "O2": {"Vzz_1e21_V_per_m2": 2.36, "asymmetry": 0.81, "Vzz_axis": "at 50° to its shortest bond (to Mo)", "isotope": "17O", "quadrupole_coupling_size_MHz": 1.46, "highest_NQR_line_MHz": 0.399}, "O3": {"Vzz_1e21_V_per_m2": 2.26, "asymmetry": 0.08, "Vzz_axis": "along b", "isotope": "17O", "quadrupole_coupling_size_MHz": 1.4, "highest_NQR_line_MHz": 0.419}, "O4": {"Vzz_1e21_V_per_m2": -3.68, "asymmetry": 0.02, "Vzz_axis": "towards a neighbouring Mo", "isotope": "17O", "quadrupole_coupling_size_MHz": 2.28, "highest_NQR_line_MHz": 0.684}, "O5": {"Vzz_1e21_V_per_m2": 2.09, "asymmetry": 0.1, "Vzz_axis": "towards a neighbouring Mo", "isotope": "17O", "quadrupole_coupling_size_MHz": 1.29, "highest_NQR_line_MHz": 0.387}, "O6": {"Vzz_1e21_V_per_m2": -4.29, "asymmetry": 0.56, "Vzz_axis": "along a", "isotope": "17O", "quadrupole_coupling_size_MHz": 2.66, "highest_NQR_line_MHz": 0.756}, "O7": {"Vzz_1e21_V_per_m2": -1.05, "asymmetry": 0.58, "isotope": "17O", "quadrupole_coupling_size_MHz": 0.652, "highest_NQR_line_MHz": 0.185}, "O8": {"Vzz_1e21_V_per_m2": -3.05, "asymmetry": 0.8, "isotope": "17O", "quadrupole_coupling_size_MHz": 1.89, "highest_NQR_line_MHz": 0.517}}}, "structure": {"cell": {"a": 18.464, "b": 6.118, "c": 7.851, "beta": 113.03}, "sites": [["Ba", "4i", 0.1088, 0, 0.7203], ["Ba", "4i", 0.2106, 0, 0.3123], ["Mo", "4g", 0, 0.2384, 0], ["Mo", "4i", 0.3161, 0, 0.9856], ["Mo", "4i", 0.4215, 0, 0.5423], ["O", "4e", 0.25, 0.25, 0], ["O", "4h", 0, 0.2992, 0.5], ["O", "4i", 0.024, 0, 0.1807], ["O", "4i", 0.2735, 0, 0.7375], ["O", "4i", 0.3681, 0, 0.2473], ["O", "4i", 0.473, 0, 0.8014], ["O", "8j", 0.1027, 0.2672, 0.0194], ["O", "8j", 0.1427, 0.2744, 0.4819]], "relaxed_in": "r²SCAN+U (U = 2.7 eV on Mo)", "starting_structure": "a calculated one from the Alexandria database"}, "ground_state": {"method": "r²SCAN+U", "program": "dft", "energy_above_hull_meV_per_atom": 90, "magnetic_order": "antiferromagnetic"}, "notes_on_the_results": {"notes": ["By Löwdin's projections, O1's p orbital along the axis of Vzz holds 1.55 electrons, and the two across it 1.71 each on average; O4's p orbital along the axis of Vzz holds 1.64 electrons, and the two across it 1.57 each on average; O6's p orbital along the axis of Vzz holds 1.70 electrons, and the two across it 1.62 each on average. These counts move charge from anions to cations, so they compare only between sites with like neighbours, and to about 0.03 electron. In our tests an imbalance of under 0.2 electron followed the gradient poorly.", "The gradients are those of the magnetic state, whose order, uneven filling of the orbitals or slight distortion can give a site a gradient or an asymmetry that the structure's symmetry forbids. Where it makes a site's atoms differ, the largest is given. Vzz runs from −1.05 to +0.91 at O7. An NQR line leaves out the hyperfine field of that order, which would split it.", "Where the asymmetry is near 1, Vzz's sign and axis say little.", "The remaining notes are on the crystal's structure and ground state.", "The electrons with a U may settle in several states, and this is the lowest that a search found in this cell.", "A U works against bonds between atoms of Mo or W, and favours moments in their place: in our tests with r²SCAN, it removed the pairs of MoO₂'s measured structure, and took the real La₂Mo₂O₇ from 9 to 67 meV per atom above the hull. Here such atoms have moments and lie near enough to bond, so those moments, the structure and any gap may be false, and the crystal may seem more stable than it is."]}, "run_times": {"this_property": ["r²SCAN+U single point with electric field gradients (30 atoms, 96 k-points, spin-polarised): 1.9 min on 16 vCPUs (AMD EPYC).", "r²SCAN+U single point (30 atoms, 96 k-points, spin-polarised): 4.0 min on 16 vCPUs (AMD EPYC).", "Together these used 94 vCPU-minutes."]}}